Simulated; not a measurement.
{"formula": "K2TeF6", "space_group": "P4_2/mnm", "property": "refractive index and optical absorption", "method": {"name": "r²SCAN by independent particles, moved to HSE06's gap, without excitons, local fields, phonons or spin–orbit coupling", "program": "dft", "known_error": "In our tests on 54 crystals with direct gaps over 1.2 eV, it missed the refractive index measured below the gap by 3% on average, while Abbe numbers were about a quarter too high, and absorption near the edge was often only half the measured."}, "notes": ["The onsets rest on HSE06's gap, which is too narrow in such halides, and leave out excitons, which lower a real edge and so take back part of that error. In our tests on five, that gap lay from 1.5 eV under the measured edge of absorption to 0.3 above it.", "The remaining notes are on the crystal's structure and ground state.", "The gap of a halide in r²SCAN is typically 25 to 35% too narrow, by our tests.", "With spin–orbit coupling a gap in r²SCAN is usually too narrow, so it needn't be nearer the real one than the gap without."], "caution": "Some of these results are doubtful; see the notes after them.", "structure": {"cell": {"a": 5.614, "c": 11.495}, "sites": [["K", "4e", 0, 0, 0.3361], ["Te", "2a", 0, 0, 0], ["F", "4f", 0.2624, 0.2624, 0], ["F", "8j", 0.3242, 0.3242, 0.3651]], "relaxed_in": "r²SCAN", "starting_structure": "a calculated one from the Open Quantum Materials Database"}, "values": {"refractive_index_at_long_wavelengths": 1.51, "electronic_permittivity": 2.28, "refractive_index_at_589_nm": 1.53, "refractive_index_at_589_nm_by_polarisation": {"across c": 1.53, "along c": 1.54}, "birefringence_at_long_wavelengths": 0.014, "birefringence_at_589_nm": 0.012, "abbe_number": 30, "onset_of_direct_absorption_at_1_per_μm_eV": 5.52, "onset_above_band_gap_eV": 0.01, "onset_of_direct_absorption_at_10_per_μm_eV": 5.52, "direct_absorption_at_589_nm_per_μm": 0, "efficiency_of_an_ideal_solar_cell_0.5_μm_thick_by_direct_absorption_percent": 0.0}, "ground_state": {"method": "r²SCAN", "program": "dft", "energy_above_hull_meV_per_atom": 76, "magnetic_order": "none"}, "notes_on_the_results": {"notes": ["Every transition is moved up by 0.90 eV, which makes the least direct gap 5.52 eV, as in HSE06. That is also its band gap, to within 0.02 eV.", "The transition across r²SCAN's least direct gap, at R, is allowed: its Kane energy 2|p|²/m is 1.25 eV, as a mean over polarisations (1.8 across c and 0.14 along c). Several states lie at each end, and the Kane energy is summed over those at one end.", "Up to 13 eV, the mean ε₂, smoothed by 0.1 eV, has 6 peaks, of which the lowest in energy and the most prominent are 3.3 at 5.6 eV, 4.1 at 6.2 eV, 4.9 at 9.5 eV and 3.4 at 10.1 eV.", "Spin–orbit coupling, which is left out, narrows the least direct gap by 0.23 eV, and may move the onsets by as much.", "The remaining notes are on the crystal's structure and ground state.", "The crystal lies 76 meV per atom above another structure of this formula, one built by analogy with a form of K₂GeF₆, in space group P31c."]}, "run_times": {"this_property": ["HSE06 single point with band energies (18 atoms, 16 k-points, bands at 4 k-points): 16 s on 16 vCPUs (Intel Xeon).", "r²SCAN single point with independent-particle optics (18 atoms, 75 k-points, 146 bands, k·p interpolation between the k-points): 51 s on 4 vCPUs (Intel Xeon).", "r²SCAN single point with independent-particle optics (18 atoms, 75 k-points, 1 k-point for the optics, 41 empty bands): 24 s on 4 vCPUs (Intel Xeon).", "Together these used 9.3 vCPU-minutes."]}}